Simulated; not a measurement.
{"formula": "Mg30MnFeO32", "space_group": "P4/mmm", "property": "band gap", "method": {"name": "HSE06, without phonons or spin–orbit coupling", "program": "dft", "known_error": "In our tests on 44 magnetic insulators of 3d metals, HSE06 missed the measured gap, mostly an edge of absorption, by 0.7 eV on average, and was usually too wide."}, "notes": ["Whether the gap is direct is left open, since the calculated cell is nearly 32 copies of a smaller one, whose bands it folds together.", "Excitations within a partly filled d shell can absorb light far below this gap.", "The remaining notes are on the crystal's structure and ground state.", "r²SCAN+U can choose the wrong magnetic order, or give one to a crystal that really has none."], "caution": "The crystal's structure or ground state is in some doubt; see the notes after the results.", "structure": {"cell": {"a": 8.446, "c": 8.425}, "sites": [["Mg", "1a", 0, 0, 0], ["Mg", "1b", 0, 0, 0.5], ["Mg", "2e", 0, 0.5, 0.5], ["Mg", "2f", 0, 0.5, 0], ["Mg", "4j", 0.2489, 0.2489, 0], ["Mg", "4k", 0.2502, 0.2502, 0.5], ["Mg", "8s", 0.2498, 0, 0.2503], ["Mg", "8t", 0.2476, 0.5, 0.2511], ["Mn", "1c", 0.5, 0.5, 0], ["Fe", "1d", 0.5, 0.5, 0.5], ["O", "2g", 0, 0, 0.2498], ["O", "2h", 0.5, 0.5, 0.2563], ["O", "4i", 0, 0.5, 0.2497], ["O", "4l", 0.2491, 0, 0], ["O", "4m", 0.249, 0, 0.5], ["O", "4n", 0.2439, 0.5, 0], ["O", "4o", 0.2423, 0.5, 0.5], ["O", "8r", 0.2505, 0.2505, 0.2498]], "relaxed_in": "r²SCAN+U (U = 1.7 eV on Mn and 2.5 eV on Fe)", "starting_structure": "a calculated one from the Materials Project"}, "values": {"band_gap_eV": 3.78, "gap_type": null, "least_direct_gap_eV": null, "sizes_of_the_largest_moments_within_atomic_spheres_μB": {"Mn": 4.2, "Fe": 3.4}}, "ground_state": {"method": "r²SCAN+U", "program": "dft", "energy_above_hull_meV_per_atom": 6, "band_gap_eV": 3.43, "magnetic_order": "ferrimagnetic", "kind_of_order_is_decided_in_this_method": false}, "notes_on_the_results": {"notes": ["The remaining notes are on the crystal's structure and ground state.", "The lowest calculated mixture of competing phases rests on the fitted energy of Fe, with which that metal's compounds are usually off by 0.1 eV for each of its atoms, and seldom by over 0.3. Alloys and other metal-rich compounds of Fe are left out in r²SCAN+U, and one of them might lower the mixture.", "The magnetic order is undecided, since the lowest states are too close to rank with confidence."]}, "run_times": {"this_property": ["HSE06 single point with band energies, 2 runs (64 atoms, 8 k-points, bands at 2 k-points, spin-polarised): 94 s to 2.5 min each on 32 vCPUs (Intel Xeon).", "PBEsol+U single point, 2 runs (64 atoms, 4 k-points, spin-polarised): 20 to 32 s each on 4 vCPUs (Intel Xeon).", "PBEsol+U search for the lowest filling of the orbitals (64 atoms, 4 k-points, spin-polarised, light settings): 50 s on 16 vCPUs (Intel Xeon).", "Together these used 2.4 vCPU-hours."]}}